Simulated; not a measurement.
{"title": "HF replacing NH₂ on (*Si)₂(*SiH)Si(NH₂), on Si(100)-(2×1), with one NH₂ and one H on each dimer, and every NH₂ on the same side of the row", "sort": "exchange of an end group", "process": "chemical etching, by neutral molecules or atoms in a vacuum, with no ions, light or solvent", "equation": "(*Si)₂(*SiH)Si(NH₂) + HF(g) → (*Si)₂(*SiH)SiF + NH₃(g)", "notation": "A star marks an atom that is bound to the rest of the solid, a dot a dangling bond, and (g) one molecule or atom in the gas.", "surface": "Si(100)-(2×1), with one NH₂ and one H on each dimer, and every NH₂ on the same side of the row.", "molecules": ["HF, hydrogen fluoride"], "series": [{"series": "A molecule breaks one of a surface atom's bonds (the proton's relay: none; the surface: Si(100)-(2×1), with one NH₂ and one H on each dimer, and every NH₂ on the same side of the row; the site: 1; the bond: to NH₂; the atom's end groups: (NH₂); the atom's bonds to the solid: 3)", "what_changes": "the etchant", "here": "HF"}, {"series": "A molecule breaks one of a surface atom's bonds (the etchant: HF; the surface: Si(100)-(2×1), with one NH₂ and one H on each dimer, and every NH₂ on the same side of the row; the site: 1; the bond: to NH₂; the atom's end groups: (NH₂); the atom's bonds to the solid: 3)", "what_changes": "the proton's relay", "here": "none"}, {"series": "A molecule breaks one of a surface atom's bonds (the etchant: HF; the proton's relay: none; the atom's end groups: (NH₂); the atom's bonds to the solid: 3; the kind of bond: an end group's)", "what_changes": "the surface and its site", "here": "Si(100)-(2×1), with one NH₂ and one H on each dimer, and every NH₂ on the same side of the row; site 1; (*Si)₂(*SiH)Si(NH₂); bond to NH₂"}], "method": {"slab": "The slab was cut from the bulk crystal, with 7 atomic layers and an H-capped back. The lowest 2 layers and their H are held. The top's arrangement is the lowest in DFT of several that annealing with the learned potential PET-MAD-S proposed. For this record DFT relaxed all but the 32 held atoms of the slab's 88 (Si₅₆N₄H₂₈), in a periodic cell of 10.87 by 10.87 Å at 90° (1.18 nm²) that is 27.5 Å high. The cell's sides and the held atoms' places were set beforehand, with our DFT code, another plane-wave PAW code.", "dft": "Plane-wave PAW DFT in VASP 6.6.1, with a cutoff of 500 eV, a 2×2 mesh of k-points shifted from Γ by 0.5 and 0.5 of a step, Gaussian smearing of 0.01 eV and a dipole correction. Each gas is one molecule in a box, at the same cutoff. The PAW datasets are VASP's F_GW_new, H_GW, N_GW_new and Si, whose projectors are applied in real space on slabs. Structures were converged on r²SCAN+rVV10's own forces, to 0.03 eV/Å unless a doubt says otherwise, by our optimiser, in which a learned potential only chooses the next point. Each energy is then a single point from a fresh start, with its total moment held at a whole number. Where a closed shell on a slab had orbitals that polarise easily, or a narrow gap, a start with opposed moments was tried too, and a triplet if that won, if the gap was narrow or, in r²SCAN+rVV10, if one atom had filled and empty levels close together. A molecule with a small gap was tried at other total moments. Other methods began from r²SCAN+rVV10's moments, and on a slab kept an open shell's total. The lowest state is given, and that search can miss a lower one. The values in HSE06-D3(BJ), rev-vdW-DF2 and RPBE are such single points on r²SCAN+rVV10's structures, and not those methods' own minima or saddles. RPBE has no dispersion term, so can put a state that dispersion binds, as it does a large adsorbed molecule, far too high. Short launches in RPBE start each run, seed its spins, and print the charges of r²SCAN+rVV10's orbitals, which they then hold still. Their energies and forces, of which VASP can warn, aren't used. HSE06's exact exchange is on VASP's coarser grid (PRECFOCK = Fast), which by an estimate puts about 1% of such cases off by 0.02 to 0.05 eV, or over 10% of a small value.", "search": "Paths were searched with the potential PET-MAD (PET-MAD-S 1.6, learned from r²SCAN without spin), with D3(BJ) added. From 1 choice of reacting atoms it relaxed 155 poses with the bonds half made, tried to climb from 5 of them to saddles, and drove the bonds from 16 other starts, and found 20 paths, repeats included. 2 of the lowest paths were then tried in DFT. The record gives one that runs downhill from the gas if there is one, and otherwise the lowest, preferring those without side reactions. Each saddle has a negative curvature in DFT, and was followed down on both sides. A lower path, or another reaction altogether, may exist. Any barrier between the gas and the path's start wasn't searched for in DFT. Beside those counts, a second search from 25 new starts, with another learned potential, offered DFT one further path. The lowest product was also sought by a second search, from new starts. Adsorbed forms were then sought again, by 113 relaxations on PET-MAD, this time also keeping those in which a proton passes to a base. Some began on the nearby NH₂ groups, which was only tried for hydrogen halides. DFT relaxed none of the new forms.", "clusters": "A value “on a cluster” is the slab's in HSE06-D3(BJ), plus the named method's less HSE06-D3(BJ)'s on H12FNSi4, which is cut from each structure around the reacting atoms, with H on its 8 cut bonds. A gas is its own cluster. Those runs are PySCF's, all-electron and scalar-relativistic (X2C), with density fitting and no counterpoise correction. The functionals are in x2c-TZVPPall with added diffuse functions, and the VV10 and rVV10 terms are evaluated on densities that were converged without them. CCSD(T) is on restricted Hartree–Fock orbitals in x2c-TZVPPall, with a frozen core, and without the empty natural orbitals that MP2 and HSE06 hardly fill. MP2 adds those orbitals and the step to x2c-QZVPPall with diffuse functions, without extrapolating. Whatever the cluster leaves out, such as most of a molecule's binding by dispersion, stays the hybrid's. As a test of the cut, the change from r²SCAN+rVV10 to HSE06-D3(BJ) in the barrier differs by 0.00 eV between cluster and slab, or 1% of that value. In six steps of deposition, ωB97M-V's values on a cluster lay a mean 0.07 eV (6%) from its values on the whole slab in our DFT code, mostly binding more, and 0.19 eV (25%) for one adsorption.", "zero_point_terms": "They are harmonic, from the vibrations of 10 atoms at and around the reacting bonds, with all the others held. DFT's are from central differences of 0.03 Å, which soften the turning of an X–H, so that a free H₂'s or HF's reads up to about 200i cm⁻¹. "}, "known_errors": ["Where 17 saddles from the same search were set against experiments, mostly for small molecules on silicon and metals, r²SCAN+rVV10's energy from the gas was off by 0.38 eV on average (70% of their mean size), and too low in 16. Against seven measured activation energies of eliminations from silanes, halodisilanes and germanes in the gas, r²SCAN+rVV10 with zero-point terms was off by 0.18 eV on average (8%), and missed our mark on the changes between like reactions (0.28 eV off, or about 100% of their mean size). On those molecules ωB97M-V (7%) and CCSD(T) (5%) met our marks. The highest step of one atom's removal didn't predict the measured activation energies of eight whole etches of Si and SiO₂, and missed our mark. Three of those, all by halogens or their atoms, had a stage for which no path to a stable product was found, and the other five were off by 0.8 eV on average (about 80%). These checks, and any counts of repeated searches, are from calculations in our DFT code, another code. The quickest 26 of 28 steps that were searched afresh in both codes had the same sort of outcome, though in one a search found only a part of the path. Their r²SCAN+rVV10 barriers and other energies differed by a mean 0.018 eV (under 2%), and by at most 0.05 eV but for two reaction energies (0.13 and 0.28 eV), whose searches probably found different products. The other 2 weren't compared.", "In a random 44 steps with a whole barrier, a harder search from another seed moved that by a mean 0.04 eV (3%), and lowered no highest saddle by over 0.05 eV, but in two it found only a barrier 0.3 or 0.5 eV (5 or 48%) higher. Of eight with a partial or stray path, it lowered one by 1.05 eV (75% of those barriers' mean). Of 11 with no barrier, it gave a saddle in one. ", "Energies are electronic ones, extrapolated to no smearing, with no zero-point, thermal or entropy terms and no spin–orbit coupling. They hold for this slab and coverage, and the slab's size wasn't varied for this case.", "A lower adsorbed form may still lie nearby. "], "reacting_bonds": {"mechanism_searched": "The reacting Si atom gains F, and the N atom from which it parts gains H.", "site_and_mechanism": "directly", "bonds_to_form": ["Si49–F89", "N73–H90"], "bonds_to_break": ["F89–H90", "Si49–N73"]}, "outcome": "Two saddles were found on the path.", "values": [{"quantity": "barrier", "definition": "The energy of saddle 1 less that of the path's start. It's the path's largest rise from a minimum to a later saddle.", "eV": {"r²SCAN+rVV10": 0.4, "CCSD(T) on a cluster": 0.51, "HSE06-D3(BJ)": 0.48, "rev-vdW-DF2": 0.33, "RPBE": 0.54, "ωB97M-V on a cluster": 0.39}, "agreement": "The slab's 3 methods with dispersion span 0.15 eV, or 37% of r²SCAN+rVV10's value.", "zero_point_term_to_add_eV": {"r²SCAN+rVV10": 0.04}}, {"quantity": "saddle's energy from the gas", "definition": "The energy of saddle 1 less that of the reactants apart. It's negative where the saddle lies below the gas's level.", "eV": {"r²SCAN+rVV10": -0.41, "CCSD(T) on a cluster": -0.14, "HSE06-D3(BJ)": -0.26, "rev-vdW-DF2": -0.44, "RPBE": 0.05, "ωB97M-V on a cluster": -0.3}, "agreement": "The slab's 3 methods with dispersion agree on the sign, and span 0.18 eV, or 44% of r²SCAN+rVV10's value. RPBE, without dispersion, has the opposite sign to r²SCAN+rVV10.", "zero_point_term_to_add_eV": {"r²SCAN+rVV10": 0.13}}, {"quantity": "reverse barrier", "definition": "The energy of saddle 1 less that of the path's end. It's the largest such rise on the way back from the path's end.", "eV": {"r²SCAN+rVV10": 0.78, "CCSD(T) on a cluster": 0.99, "HSE06-D3(BJ)": 0.82, "rev-vdW-DF2": 0.67, "RPBE": 0.98, "ωB97M-V on a cluster": 0.85}, "agreement": "The slab's 3 methods with dispersion span 0.15 eV, or 19% of r²SCAN+rVV10's value.", "zero_point_term_to_add_eV": {"r²SCAN+rVV10": 0.04}}, {"quantity": "adsorption energy", "definition": "The energy of the path's start less that of the reactants apart. It's negative where the gas binds, before it reacts. Only places near the reacting sites were searched.", "eV": {"r²SCAN+rVV10": -0.8, "CCSD(T) on a cluster": -0.65, "HSE06-D3(BJ)": -0.74, "rev-vdW-DF2": -0.77, "RPBE": -0.48, "ωB97M-V on a cluster": -0.69}, "agreement": "The slab's 3 methods with dispersion agree on the sign, and span 0.06 eV, or 8% of r²SCAN+rVV10's value. RPBE, without dispersion, has the same sign as r²SCAN+rVV10.", "zero_point_term_to_add_eV": {"r²SCAN+rVV10": 0.1}}, {"quantity": "reaction energy", "definition": "The energy of the products apart less that of the reactants apart. It's negative where the step releases energy. The surface after was relaxed from this path's end, and may not be in its lowest form.", "eV": {"r²SCAN+rVV10": -0.84, "CCSD(T) on a cluster": -0.78, "HSE06-D3(BJ)": -0.74, "rev-vdW-DF2": -0.79, "RPBE": -0.91, "ωB97M-V on a cluster": -0.81}, "agreement": "The slab's 3 methods with dispersion agree on the sign, and span 0.10 eV, or 12% of r²SCAN+rVV10's value. RPBE, without dispersion, has the same sign as r²SCAN+rVV10.", "zero_point_term_to_add_eV": {"r²SCAN+rVV10": 0.04}}, {"quantity": "reaction energy before anything leaves", "definition": "The energy of the path's end less that of the reactants apart.", "eV": {"r²SCAN+rVV10": -1.19, "CCSD(T) on a cluster": -1.12, "HSE06-D3(BJ)": -1.08, "rev-vdW-DF2": -1.12, "RPBE": -0.93, "ωB97M-V on a cluster": -1.15}, "agreement": "The slab's 3 methods with dispersion agree on the sign, and span 0.11 eV, or 9% of r²SCAN+rVV10's value. RPBE, without dispersion, has the same sign as r²SCAN+rVV10.", "zero_point_term_to_add_eV": {"r²SCAN+rVV10": 0.09}}, {"quantity": "desorption energy of what leaves", "definition": "The energy of the products apart less that of the path's end. It includes the surface's relaxation afterwards, and no barrier to it was searched for.", "eV": {"r²SCAN+rVV10": 0.35, "CCSD(T) on a cluster": 0.34, "HSE06-D3(BJ)": 0.34, "rev-vdW-DF2": 0.33, "RPBE": 0.02, "ωB97M-V on a cluster": 0.34}, "agreement": "The slab's 3 methods with dispersion agree on the sign, and span 0.02 eV, or 6% of r²SCAN+rVV10's value.", "zero_point_term_to_add_eV": {"r²SCAN+rVV10": -0.05}}], "rate_constants": {"about": "log₁₀ of rates in s⁻¹ over one saddle at one site, by harmonic transition-state theory. Each takes its method's energies, and r²SCAN+rVV10's quantum vibrations of the atoms that the zero-point terms cover, with those under 50 cm⁻¹ raised to that. The spread is that of the methods with dispersion. It isn't the whole error, since tunnelling, other paths, anharmonic motion and the other atoms' entropy are left out. None is given where a barrier is too low for the theory, or from a molecule that the method binds by under 3kT. They haven't been checked against measurements, and aren't rates of growth or etching.", "tables": [{"of": "From the gas over saddle 1. It's for a free site and an ideal gas at 1 Torr, and holds while adsorbed molecules mostly desorb again. None is given where they would mostly fill the site.", "rates": [{"celsius": 25, "log10_per_second": {"r²SCAN+rVV10": null, "CCSD(T) on a cluster": 2.8, "HSE06-D3(BJ)": null, "rev-vdW-DF2": null, "RPBE": -0.4, "ωB97M-V on a cluster": null}}, {"celsius": 250, "log10_per_second": {"r²SCAN+rVV10": null, "CCSD(T) on a cluster": 2.5, "HSE06-D3(BJ)": 3.7, "rev-vdW-DF2": null, "RPBE": 0.6, "ωB97M-V on a cluster": 4.0}}, {"celsius": 600, "log10_per_second": {"r²SCAN+rVV10": 3.9, "CCSD(T) on a cluster": 2.3, "HSE06-D3(BJ)": 3.0, "rev-vdW-DF2": 4.1, "RPBE": 1.2, "ωB97M-V on a cluster": 3.2}, "spread_in_decades": 1.8}]}, {"of": "From the path's start over saddle 1. The molecule can desorb instead, so this doesn't rank gases by how readily they react.", "rates": [{"celsius": 25, "log10_per_second": {"r²SCAN+rVV10": 5.0, "CCSD(T) on a cluster": 3.1, "HSE06-D3(BJ)": 3.5, "rev-vdW-DF2": 6.1, "RPBE": 2.7, "ωB97M-V on a cluster": 5.1}, "spread_in_decades": 3.0}, {"celsius": 250, "log10_per_second": {"r²SCAN+rVV10": 8.2, "CCSD(T) on a cluster": 7.1, "HSE06-D3(BJ)": 7.3, "rev-vdW-DF2": 8.8, "RPBE": 6.9, "ωB97M-V on a cluster": 8.2}, "spread_in_decades": 1.7}, {"celsius": 600, "log10_per_second": {"r²SCAN+rVV10": 9.9, "CCSD(T) on a cluster": 9.2, "HSE06-D3(BJ)": 9.4, "rev-vdW-DF2": 10.3, "RPBE": 9.1, "ωB97M-V on a cluster": 9.9}, "spread_in_decades": 1.1}]}, {"of": "Backwards from the path's end over saddle 1. The molecule can desorb instead, so this doesn't rank gases by how readily they react.", "rates": [{"celsius": 25, "log10_per_second": {"r²SCAN+rVV10": -2.7, "CCSD(T) on a cluster": -6.1, "HSE06-D3(BJ)": -3.3, "rev-vdW-DF2": -0.9, "RPBE": null, "ωB97M-V on a cluster": -3.9}, "spread_in_decades": 5.2}, {"celsius": 250, "log10_per_second": {"r²SCAN+rVV10": 3.0, "CCSD(T) on a cluster": 1.0, "HSE06-D3(BJ)": 2.6, "rev-vdW-DF2": 4.0, "RPBE": null, "ωB97M-V on a cluster": 2.3}, "spread_in_decades": 3.0}, {"celsius": 600, "log10_per_second": {"r²SCAN+rVV10": 5.9, "CCSD(T) on a cluster": 4.7, "HSE06-D3(BJ)": 5.6, "rev-vdW-DF2": 6.5, "RPBE": null, "ωB97M-V on a cluster": 5.5}, "spread_in_decades": 1.8}]}]}, "notes": ["A separate search over sites and conformers found no product of this equation alone that lies more than 0.05 eV below this path's."], "states": {"about": "All of these are r²SCAN+rVV10's, unless a key names another method. An atom's number is its place in the cell, and a bonded neighbour is any atom within about 1.3 times the sum of the covalent radii, which at a saddle can be a mere contact. Energies count from the surface before the step, with any arriving gas far away. An imaginary wavenumber is from DFT's curvature along a direction that the optimiser's model gave, so its size is roughly a lower limit. Stiff vibrations are the harmonic ones above 1300 cm⁻¹, of the atoms around the reacting bonds alone. A slab's gap and edges are those of the whole thin slab at its k-points, surface states and underside included, so they aren't the material's own. Those points omit Γ, so they can overstate even the slab's gap, and serve only to compare states. Where a molecule has no bound empty level, its LUMO is a state of its box. The dipole is the whole cell's, and is positive where its positive end is on top. Bader's charges are left out where their basins were doubtful, and on a slab with covalent bonds between like atoms, where their signs can mislead. Hirshfeld's are on another scale, and are usually several times smaller. ", "in_order": [{"state": "the surface before the step", "is": "a minimum", "lengths_Å": {"Si49–N73": 1.74}, "stiff_vibrations_per_cm": [1567, 2124, 3480, 3566], "bonded_neighbours_Å": {"Si49": "N73 1.74, Si41 2.36, Si48 2.37, Si52 2.42", "N73": "H75 1.01, H74 1.01, Si49 1.74"}, "hirshfeld_charges_e": {"Si49": 0.15, "N73": -0.3}, "gap_eV": {"r²SCAN+rVV10": 1.52, "HSE06-D3(BJ)": 1.96}, "band_edges_from_the_vacuum_eV": {"r²SCAN+rVV10": {"highest_filled": -4.54, "lowest_empty": -3.02}, "HSE06-D3(BJ)": {"highest_filled": -4.84, "lowest_empty": -2.87}}, "dipole_e_Å": 0.43}, {"state": "the arriving gas", "is": "a molecule of HF", "lengths_Å": {"F89–H90": 0.92}, "stiff_vibrations_per_cm": [4055], "bonded_neighbours_Å": {"F89": "H90 0.92", "H90": "F89 0.92"}, "hirshfeld_charges_e": {"F89": -0.22, "H90": 0.22}, "homo_lumo_gap_eV": {"r²SCAN+rVV10": 9.72, "HSE06-D3(BJ)": 10.73}}, {"state": "the path's start", "is": "a minimum", "energy_eV": -0.8, "lengths_Å": {"Si49–F89": 3.4, "N73–H90": 1.53, "F89–H90": 1.0, "Si49–N73": 1.79}, "stiff_vibrations_per_cm": [1575, 2146, 2512, 3409, 3506], "bonded_neighbours_Å": {"Si49": "N73 1.79, Si48 2.35, Si41 2.36, Si52 2.41", "N73": "H75 1.02, H74 1.02, Si49 1.79", "F89": "H90 1.00", "H90": "F89 1.00"}, "hirshfeld_charges_e": {"Si49": 0.15, "N73": -0.23, "F89": -0.24, "H90": 0.1}, "gap_eV": {"r²SCAN+rVV10": 1.53, "HSE06-D3(BJ)": 1.98}, "dipole_e_Å": 0.19}, {"state": "saddle 1", "is": "a saddle", "energy_eV": -0.41, "lengths_Å": {"Si49–F89": 2.43, "N73–H90": 1.05, "F89–H90": 1.63, "Si49–N73": 1.88}, "angles_deg": {"H90–F89–Si49": 64, "N73–Si49–F89": 68, "F89–H90–N73": 130, "Si49–N73–H90": 97}, "stiff_vibrations_per_cm": [1585, 1634, 2151, 2944, 3234, 3481], "bonded_neighbours_Å": {"Si49": "N73 1.88, Si41 2.35, Si48 2.37, Si52 2.38", "N73": "H75 1.02, H74 1.03, H90 1.05, Si49 1.88", "F89": "none", "H90": "N73 1.05"}, "hirshfeld_charges_e": {"Si49": 0.16, "N73": -0.14, "F89": -0.33, "H90": 0.11}, "gap_eV": {"r²SCAN+rVV10": 1.57, "HSE06-D3(BJ)": 2.01}, "dipole_e_Å": 0.51}, {"state": "intermediate 1", "is": "a minimum", "energy_eV": -0.89, "lengths_Å": {"Si49–F89": 1.71, "N73–H90": 1.02, "F89–H90": 2.28, "Si49–N73": 2.01}, "stiff_vibrations_per_cm": [1329, 1620, 1657, 2117, 3020, 3409, 3501], "bonded_neighbours_Å": {"Si49": "F89 1.71, N73 2.01, Si41 2.38, Si52 2.45, Si48 2.48", "N73": "H90 1.02, H75 1.02, H74 1.04, Si49 2.01", "F89": "Si49 1.71", "H90": "N73 1.02"}, "hirshfeld_charges_e": {"Si49": 0.19, "N73": -0.15, "F89": -0.23, "H90": 0.14}, "gap_eV": {"r²SCAN+rVV10": 1.46, "HSE06-D3(BJ)": 1.89}, "dipole_e_Å": 0.6}, {"state": "saddle 2", "is": "a saddle", "energy_eV": -0.8, "lengths_Å": {"Si49–F89": 1.64, "N73–H90": 1.01, "F89–H90": 2.52, "Si49–N73": 2.51}, "angles_deg": {"H90–F89–Si49": 91, "N73–Si49–F89": 70, "F89–H90–N73": 76, "Si49–N73–H90": 111}, "stiff_vibrations_per_cm": [1624, 1645, 2120, 3374, 3492, 3550], "bonded_neighbours_Å": {"Si49": "F89 1.64, Si41 2.37, Si48 2.38, Si52 2.44", "N73": "H90 1.01, H75 1.02, H74 1.02", "F89": "Si49 1.64", "H90": "N73 1.01"}, "hirshfeld_charges_e": {"Si49": 0.19, "N73": -0.22, "F89": -0.21, "H90": 0.12}, "gap_eV": {"r²SCAN+rVV10": 1.53, "HSE06-D3(BJ)": 1.97}, "dipole_e_Å": 0.43}, {"state": "the path's end", "is": "a minimum", "energy_eV": -1.19, "lengths_Å": {"Si49–F89": 1.63, "N73–H90": 1.01, "F89–H90": 2.59, "Si49–N73": 4.07}, "stiff_vibrations_per_cm": [1639, 1645, 2131, 3442, 3557, 3566], "bonded_neighbours_Å": {"Si49": "F89 1.63, Si41 2.35, Si48 2.36, Si52 2.41", "N73": "H75 1.01, H90 1.01, H74 1.02", "F89": "Si49 1.63", "H90": "N73 1.01"}, "hirshfeld_charges_e": {"Si49": 0.17, "N73": -0.24, "F89": -0.2, "H90": 0.09}, "gap_eV": {"r²SCAN+rVV10": 1.52, "HSE06-D3(BJ)": 1.97}, "dipole_e_Å": 0.42}, {"state": "the surface after the step", "is": "a minimum", "lengths_Å": {"Si49–F89": 1.63}, "stiff_vibrations_per_cm": [2130], "bonded_neighbours_Å": {"Si49": "F89 1.63, Si48 2.35, Si41 2.35, Si52 2.41", "F89": "Si49 1.63"}, "hirshfeld_charges_e": {"Si49": 0.17, "F89": -0.21}, "gap_eV": {"r²SCAN+rVV10": 1.54, "HSE06-D3(BJ)": 1.99}, "band_edges_from_the_vacuum_eV": {"r²SCAN+rVV10": {"highest_filled": -4.74, "lowest_empty": -3.2}, "HSE06-D3(BJ)": {"highest_filled": -5.05, "lowest_empty": -3.07}}, "dipole_e_Å": 0.33}, {"state": "the leaving gas", "is": "a molecule of NH₃", "lengths_Å": {"N73–H90": 1.01}, "stiff_vibrations_per_cm": [1662, 1662, 3443, 3565, 3565], "bonded_neighbours_Å": {"N73": "H90 1.01, H74 1.01, H75 1.01", "H90": "N73 1.01"}, "hirshfeld_charges_e": {"N73": -0.3, "H90": 0.1}, "homo_lumo_gap_eV": {"r²SCAN+rVV10": 6.21, "HSE06-D3(BJ)": 6.76}}]}, "structures": {"about": "Positions in Å of the reacting groups and the atoms that hold them, with the vacuum along +z. The minima and saddles are r²SCAN+rVV10's. The slab is periodic in its plane, so two bonded atoms may be printed a cell apart.", "the path's start": "Si41 4.17 6.74 13.76; Si48 1.43 4.00 13.67; Si49 3.22 4.91 14.90; Si52 4.93 3.21 14.93; N73 2.78 5.29 16.59; H74 2.24 4.54 17.02; H75 2.24 6.14 16.69; F89 5.04 5.63 17.68; H90 4.12 5.48 17.31", "saddle 1": "Si41 4.17 6.77 13.77; Si48 1.46 4.01 13.66; Si49 3.28 4.90 14.87; Si52 4.93 3.18 14.94; N73 2.53 5.14 16.58; H74 1.97 4.32 16.87; H75 1.93 5.97 16.64; F89 4.93 5.60 16.52; H90 3.43 5.30 17.09", "saddle 2": "Si41 4.14 6.72 13.77; Si48 1.48 3.99 13.74; Si49 3.24 4.94 15.04; Si52 4.95 3.20 14.90; N73 1.19 5.85 16.17; H74 0.97 4.98 16.67; H75 0.34 6.16 15.70; F89 3.53 5.17 16.64; H90 1.44 6.55 16.86", "the path's end": "Si41 4.17 6.74 13.72; Si48 1.42 4.00 13.76; Si49 3.26 4.93 14.90; Si52 4.95 3.21 14.92; N73 0.14 5.52 17.45; H74 0.89 5.50 18.13; H75 -0.65 5.99 17.88; F89 2.92 5.36 16.43; H90 0.46 6.14 16.71"}, "run_times": ["search for the step's paths with the learned potential PET-MAD and D3(BJ) (90 atoms): 1,273 s on 16 vCPUs (AMD EPYC).", "starts for a second search with the learned potential PET-MAD and D3(BJ) (90 atoms): 243 s on 8 vCPUs (AMD EPYC).", "searches for saddles and their ends with a learned potential, and not DFT (90 atoms): 45 s on one shared H100.", "single points on a second search's paths with the learned potential PET-MAD and D3(BJ) (90 atoms): 62 s on 4 vCPUs (AMD EPYC).", "search for the lowest product with the learned potential PET-MAD and D3(BJ) (90 atoms): 303 s on 16 vCPUs (AMD EPYC).", "first guesses at the step's saddles with the learned potential PET-MAD and D3(BJ) (90 atoms): 397 s on 16 vCPUs (AMD EPYC).", "relaxations with a learned potential, and not DFT (86 atoms): 21 s on one shared H100.", "checks of the proposed structures with the learned potential PET-MAD and D3(BJ) (90 atoms): 33 s on 8 vCPUs (AMD EPYC).", "search for adsorbed complexes with the learned potential PET-MAD and D3(BJ) (90 atoms): 321 s on 16 vCPUs (Intel Xeon).", "single points of a molecule or a capped cluster in HSE06-D3(BJ), ωB97M-V, r²SCAN+rVV10, in a triple-zeta basis, in PySCF, 9 runs (2 to 18 atoms): 10 to 137 s each on 8 vCPUs (AMD EPYC, Intel Xeon).", "CCSD(T) of a molecule or a capped cluster in a triple-zeta basis, with MP2 in a quadruple-zeta one, in PySCF, 9 runs (2 to 18 atoms): 10 to 293 s each on 8 vCPUs (AMD EPYC, Intel Xeon)."]}